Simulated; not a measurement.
{"series": "Reduction of Fe(III) with 2 × L, at a net charge of +1, to Fe(II), with no proton", "what_changes": "the ligand L", "about": "These values are gathered from the members' own records, and the series may have further members that aren't given here. A pair of members is compared in the methods that have both. The methods disagree on it if two put it in opposite orders, each by more than any stated margin, and it's otherwise too close to tell if one is within that margin. Signs are counted likewise. A percentage is null where the mean size is within the margin. Agreement between methods doesn't show that they're right.", "quantities": [{"quantity": "standard potential against the hydrogen electrode, in V, with 12 outer waters", "methods_and_checks": ["Single points in def2-TZVPD and SMD water, with any CCSD(T) in a local approximation (DLPNO) and near its basis limit, on B3LYP-D4's structures and vibrations of the lowest forms that a learned potential proposed, at 25 °C. Any CCSD(T) has ωB97M-V's outer waters. All methods share their arrangements, which scatter by about 6 kJ/mol a solute, so small differences between members may be chance. Against 76 potentials that were measured, or follow from measured constants, ωB97M-V's values with 12 outer waters were 0.20 V off on average (34% of their mean size), with a mean error of +0.12. The other methods' average misses were: PBE0-D3(BJ) 0.19, r²SCAN-D4 0.31, CCSD(T) 0.08 (on 12). Between like-charged cases that differ only in the ion or the ligand, the 104 changes were off by 35% of their measured mean size, and 96% of the 83 of 0.2 V or more had the right sign. Within one oxidation state, the 46 changes were off by 14% of their measured mean size, and 100% of the 35 of 0.2 V or more had the right sign. The check of ωB97M-V, whose marks were 0.3 V, 50% and 85%, was passed."], "members": [{"member": "chloride", "note": "[FeCl₂(H₂O)₄]⁺ + e⁻ ⇌ [FeCl₂(H₂O)₄].", "ωB97M-V": 1.14, "PBE0-D3(BJ)": 0.98, "r²SCAN-D4": 0.41}, {"member": "cyanide", "note": "[Fe(CN)₂(H₂O)₄]⁺ + e⁻ ⇌ [Fe(CN)₂(H₂O)₄].", "ωB97M-V": 0.99, "PBE0-D3(BJ)": 1.11, "r²SCAN-D4": 0.2}, {"member": "fluoride", "note": "[FeF₂(H₂O)₄]⁺ + e⁻ ⇌ [FeF₂(H₂O)₄].", "ωB97M-V": 0.73, "PBE0-D3(BJ)": 0.6, "r²SCAN-D4": 0.11}], "agreement": {"margin": 0.05, "all methods": {"on_each_member's_sign": {"agree": 3, "disagree": 0}, "on_each_pair's_order": {"agree": 2, "disagree": 1}}, "PBE0-D3(BJ) against ωB97M-V": {"on_each_member's_sign": {"agree": 3, "disagree": 0}, "on_each_pair's_order": {"agree": 2, "disagree": 1}, "mean_difference": -0.0567, "mean_absolute_difference_as_percent_of_the_mean_size": 14.3, "mean_absolute_difference_in_changes_between_members_as_percent_of_their_mean_size": 68.3}, "r²SCAN-D4 against ωB97M-V": {"on_each_member's_sign": {"agree": 3, "disagree": 0}, "on_each_pair's_order": {"agree": 3, "disagree": 0}, "mean_difference": -0.713, "mean_absolute_difference_as_percent_of_the_mean_size": 74.8, "mean_absolute_difference_in_changes_between_members_as_percent_of_their_mean_size": 41.5}}}, {"quantity": "standard potential against the hydrogen electrode, in V, with no outer waters", "methods_and_checks": ["Single points in def2-TZVPD and SMD water, with any CCSD(T) in a local approximation (DLPNO) and near its basis limit, on B3LYP-D4's structures and vibrations of the lowest forms that a learned potential proposed, at 25 °C. Each species' form was chosen by ωB97M-V, allowing for outer waters, and so needn't be its lowest without them, or in another method. Against 76 potentials that were measured, or follow from measured constants, ωB97M-V's values with no outer waters were 0.47 V off on average (83% of their mean size), with a mean error of +0.43. The other methods' average misses were: PBE0-D3(BJ) 0.36, r²SCAN-D4 0.27, LC-ωPBE-D3(BJ) 0.44, CCSD(T) 0.29 (on 12). Between like-charged cases that differ only in the ion or the ligand, the 104 changes were off by 29% of their measured mean size, and 99% of the 83 of 0.2 V or more had the right sign. Within one oxidation state, the 46 changes were off by 18% of their measured mean size, and 100% of the 35 of 0.2 V or more had the right sign. The check of ωB97M-V, whose marks were 0.3 V, 50% and 85%, was missed."], "members": [{"member": "chloride", "note": "[FeCl₂(H₂O)₄]⁺ + e⁻ ⇌ [FeCl₂(H₂O)₄].", "ωB97M-V": 1.22, "PBE0-D3(BJ)": 0.83, "r²SCAN-D4": 0.3, "LC-ωPBE-D3(BJ)": 1.15}, {"member": "cyanide", "note": "[Fe(CN)₂(H₂O)₄]⁺ + e⁻ ⇌ [Fe(CN)₂(H₂O)₄].", "ωB97M-V": 1.6, "PBE0-D3(BJ)": 1.5, "r²SCAN-D4": 0.67, "LC-ωPBE-D3(BJ)": 1.29}, {"member": "fluoride", "note": "[FeF₂(H₂O)₄]⁺ + e⁻ ⇌ [FeF₂(H₂O)₄].", "ωB97M-V": 0.8, "PBE0-D3(BJ)": 0.49, "r²SCAN-D4": 0.01, "LC-ωPBE-D3(BJ)": 0.77}], "agreement": {"margin": 0.05, "all methods": {"on_each_member's_sign": {"agree": 2, "disagree": 0, "too_close_to_tell": 1}, "on_each_pair's_order": {"agree": 3, "disagree": 0}}, "PBE0-D3(BJ) against ωB97M-V": {"on_each_member's_sign": {"agree": 3, "disagree": 0}, "on_each_pair's_order": {"agree": 3, "disagree": 0}, "mean_difference": -0.267, "mean_absolute_difference_as_percent_of_the_mean_size": 22.1, "mean_absolute_difference_in_changes_between_members_as_percent_of_their_mean_size": 36.2}, "r²SCAN-D4 against ωB97M-V": {"on_each_member's_sign": {"agree": 2, "disagree": 0, "too_close_to_tell": 1}, "on_each_pair's_order": {"agree": 3, "disagree": 0}, "mean_difference": -0.88, "mean_absolute_difference_as_percent_of_the_mean_size": 72.9, "mean_absolute_difference_in_changes_between_members_as_percent_of_their_mean_size": 17.5}, "LC-ωPBE-D3(BJ) against ωB97M-V": {"on_each_member's_sign": {"agree": 3, "disagree": 0}, "on_each_pair's_order": {"agree": 3, "disagree": 0}, "mean_difference": -0.137, "mean_absolute_difference_as_percent_of_the_mean_size": 11.3, "mean_absolute_difference_in_changes_between_members_as_percent_of_their_mean_size": 35.0}}}]}